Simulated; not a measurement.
{"formula": "KHfS2F", "space_group": "P2_1/m", "property": "doping limits", "method": {"name": "r²SCAN supercells of the charged native defects, at one k-point, corrected for their size, and set against HSE06's band edges", "program": "VASP 6.6.1, with our DFT code for the band edges and the permittivity, and pydefect 0.10.1 for the correction", "known_error": "Where two crystals' limits differed by 0.75 eV or more, the one with the lower value had reached the higher measured carrier density in 26 of 26 p-type pairs, mostly against three oxides, and 36 of 47 n-type ones, and in wide gaps the limits can be too hopeful by 0.7 eV or more."}, "notes": ["The limits are from vacancies of K, Hf, S and F; interstitial K, Hf, S and F; the antisites F on S, F on K, F on Hf, S on K, S on Hf, K on F, K on S, Hf on F, Hf on S, Hf on K, S on F and K on Hf. Net charges are in brackets, with any spin. With its electrons paired, each is taken at its usual charges, or, if it has none, at growing charges of both signs, up to one that is too great for it, and beyond 4 only as far as its ions' full charges lead. Unpaired electrons are tried where one of those states has a level for them. A listed state needn't be the defect's stable one anywhere in the gap, and at a high charge may include carriers that the host traps beside it. The supercell has 50 atoms, and its images lie 10.3 Å apart. There, at one mean-value k-point, away from Γ, VASP relaxed 131 defect structures with PBEsol, and then, with r²SCAN, each defect's best at each charge that it held. A relaxation stops, often at its first step in the second functional, once it is predicted to gain under 4 meV more in the first or 8 meV in the second, and that gain is counted. One that runs out of steps may have up to 50 meV left. The size correction (after Kumagai and Oba) uses a static permittivity of 6 to 27 by axis.", "A limit is the Fermi level at which the first of these native defects costs nothing, and says nothing of whether a dopant dissolves or is shallow. The growth may be as rich in F as the element is at 0 K, and isn't limited by the hot gas.", "The remaining notes are on the crystal's structure and ground state.", "The gap in r²SCAN is typically 20 to 30% too narrow, by our tests."], "structure": {"cell": {"a": 7.565, "b": 3.702, "c": 8.61, "beta": 107.87}, "sites": [["K", "2e", 0.203, 0.25, 0.3039], ["Hf", "2e", 0.3259, 0.25, 0.8231], ["S", "2e", 0.657, 0.25, 0.3662], ["S", "2e", 0.6822, 0.25, 0.9657], ["F", "2e", 0.0506, 0.25, 0.7591]], "relaxed_in": "r²SCAN", "starting_structure": "a guess, made by putting other elements into another crystal's structure, and relaxing or resizing it with learned potentials"}, "values": {"host_band_gap_eV": 2.75, "p_type_limit_above_valence_band_eV": 0.54, "n_type_limit_below_conduction_band_eV": -0.55, "growth_for_these_limits": "the best for each doping"}, "ground_state": {"method": "r²SCAN", "program": "our DFT code", "energy_above_hull_meV_per_atom": 0, "magnetic_order": "none"}, "notes_on_the_results": {"notes": ["Aligned by the mean electrostatic potential, HSE06's valence-band top lies 0.34 eV below r²SCAN's, and its conduction-band bottom 0.20 eV above r²SCAN's, whose gap is 2.21 eV with the supercell's settings. These values leave out spin–orbit coupling, which hardly changes the ground state's gap. HSE06 can make a gap this wide too narrow, and both limits too hopeful. In our tests the limits were up to 0.7 eV too hopeful in main-group oxides and nitrides, and the gaps fell shortest in salts, while those of titanates and a tantalate were about right. The chemical potentials are bounded by the crystal's competing phases, calculated in our DFT code with r²SCAN at 0 K. Any lower form of its own formula is ignored.", "p-type limit: 0.54 eV, counted from the valence-band top into the gap. With the Fermi level there, F on S (+) and the F vacancy (+) cost nothing. This is in the growth that favours p-type doping most, with chemical potentials, counted from the elements at 0 K, of −2.50 eV for K, −5.59 eV for Hf, 0.00 eV for S and −3.92 eV for F, in equilibrium with elemental S and solid K₂HfS₂F₂ from our own calculations.", "In that growth, with the Fermi level at the valence-band top, the formation energies, in the order in which the donors would pin it, are −0.54 eV for F on S (+), −0.54 eV for the F vacancy (+), −0.44 eV for the S vacancy (2+), −0.34 eV for Hf on K (3+), 0.06 eV for interstitial Hf (4+), 0.08 eV for K on F (2+), 0.26 eV for K on S (3+), 0.28 eV for S on K (3+), 0.13 eV for interstitial K (+), 0.36 eV for S on K (2+, spin 1/2), 2.57 eV for Hf on S (6+), 1.59 eV for interstitial Hf (3+, spin 1/2), 2.19 eV for Hf on F (4+, spin 1/2), 0.63 eV for interstitial F (+), 0.68 eV for S on K (+), 2.98 eV for S on Hf (4+), 3.92 eV for Hf on S (5+, spin 1/2), 2.49 eV for S on Hf (3+, spin 1/2), 1.86 eV for K on S (2+, spin 1/2), 2.14 eV for S on Hf (2+), 4.36 eV for F on Hf (4+, spin 1/2), 3.55 eV for Hf on F (3+, spin 1), 4.77 eV for Hf on S (4+), 4.28 eV for F on Hf (3+), 6.10 eV for Hf on S (3+, spin 1/2), 5.20 eV for Hf on F (2+, spin 3/2), 7.89 eV for Hf on S (2+), 4.02 eV for K on S (+) and 7.28 eV for Hf on F (+). Where a defect costs more at a greater charge, by these energies it never takes that charge with the Fermi level in the gap. For F on K (2+), F on K (4+), F on Hf (+), a lower form of F on Hf (3+), a lower form of K on S (3+) and Hf on F (5+) there is only a rough estimate from PBEsol, by which each would pin the Fermi level later. F on S (+) has 2 Hf at 2.17 Å and 1 K at 3.49 Å, where S had 2 Hf at 2.50 Å and 3 K at 3.28 to 3.31 Å (of which 2 K are now 3.91 to 3.94 Å away), and lies 0.6 Å off the site.", "n-type limit: −0.55 eV, counted from the conduction-band bottom into the gap, and so inside the band. Only with the Fermi level there would the K vacancy (−) cost nothing. In a gap this wide, the error in that edge leaves it open whether n-type doping is hindered. This is in the growth that favours n-type doping most, with chemical potentials, counted from the elements at 0 K, of −1.55 eV for K, −1.17 eV for Hf, −2.21 eV for S and −4.87 eV for F, in equilibrium with solid K₂HfS₂F₂ from our own calculations, solid HfS from the Materials Project and solid KHf₂S₄ (structure by analogy). The limit depends on how stable solid K₂HfS₂F₂ and solid KHf₂S₄ really are, for which only a predicted structure was used.", "In that growth, with the Fermi level at the conduction-band bottom, the formation energies, in the order in which the acceptors would pin it, are 0.55 eV for the K vacancy (−), 1.70 eV for F on K (2−), 1.02 eV for interstitial F (−), 3.79 eV for K on Hf (3−), 5.39 eV for the Hf vacancy (4−), 1.48 eV for S on F (−), 3.03 eV for interstitial S (2−), 8.50 eV for F on Hf (5−), 3.66 eV for S on K (2−, spin 1/2), 7.62 eV for S on Hf (4−), 6.29 eV for the Hf vacancy (3−, spin 1/2), 8.60 eV for F on Hf (4−, spin 1/2), 7.87 eV for S on Hf (3−, spin 1/2), 5.68 eV for K on Hf (2−, spin 1/2), 8.54 eV for F on Hf (3−), 3.04 eV for interstitial S (−, spin 1/2), 3.18 eV for S on K (−), 7.16 eV for Hf on S (2−), 8.01 eV for S on Hf (2−), 9.67 eV for F on Hf (2−, spin 1/2), 6.60 eV for Hf on S (−, spin 1/2), 8.92 eV for S on Hf (−, spin 1/2) and 9.90 eV for F on Hf (−). Where a defect costs more at a greater charge, by these energies it never takes that charge with the Fermi level in the gap. For a lower form of F on Hf (3−) and a lower form of F on Hf (5−) there is only a rough estimate from PBEsol, by which each would pin the Fermi level later. Around the K vacancy (−), its 2 nearest F (at first 2.60 Å away) move about 0.05 Å outwards.", "K on F (4+) and K on F (3+) are left out, since each doesn't hold that charge here, and takes electrons from the valence band or from distant atoms. The F vacancy (−), the S vacancy (2−), the S vacancy (−), F on K (4−), F on K (3−), S on K (3−), S on Hf (6−), S on Hf (5−), K on F (2−), K on F (−), K on S (−), Hf on F (−), Hf on S (4−) and Hf on S (3−) are left out, since each doesn't hold that charge here, and gives electrons to the conduction band or to distant atoms. Whether a defect holds a charge was tested only in PBEsol or r²SCAN, so a state that is left out might be held with the Fermi level between r²SCAN's band edge and HSE06's. The n-type limit lies beyond r²SCAN's own band edge, so such a state could pin the Fermi level sooner. One of the runs for F on K (2−) gave no usable energy, so a cheaper form may have been missed. A hole or an electron in a wide orbital that is made of a band's own states is taken to move with that band's edge from r²SCAN to HSE06. The formation energies above include that change, which is 0.20 eV for S on K (2−, spin 1/2), 0.34 eV for K on Hf (2−, spin 1/2), 0.40 eV for Hf on S (2−) and 0.40 eV for Hf on S (−, spin 1/2)."]}, "run_times": {"this_property": ["Our DFT code, r²SCAN single point (10 atoms, 36 k-points): 15 s on 4 vCPUs (Intel Xeon).", "Our DFT code, HSE06 single point with band energies (10 atoms, 48 k-points, bands at 2 k-points): 1.9 min on 16 vCPUs (Intel Xeon).", "Our DFT code, r²SCAN single point with band energies (10 atoms, 80 k-points, bands at 4 k-points): 20 s on 4 vCPUs (Intel Xeon).", "Our DFT code, r²SCAN DFPT Γ-point phonons, permittivity and Born charges with their ground state (10 atoms, 72 k-points, further k-points of its own for the field's response): 42 s on 16 vCPUs (AMD EPYC).", "pydefect, finite-size charge corrections, 184 runs: 2 to 3 s each on 4 vCPUs, summing to 6.4 min.", "Its runs, timed or not, include those on the perfect crystal, and any on an element, but not those behind its hull of competing phases."]}}